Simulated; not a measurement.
{"formula": "Ca2GaAl", "space_group": "Cmcm", "property": "relaxed structure and formation energy", "method": {"name": "r²SCAN", "program": "dft", "known_error": "On alloys and other crystals with few anions or none in our tests, it missed measured formation enthalpies by 0.05 eV per atom and volumes by 1.5% on average. Its competing phases and elements may have used one too. Put on one zero, their energies agreed within 0.13 meV per atom in nine of ten, but about one magnetic run in fifty ended in another state."}, "notes": ["A learned potential took the relaxation's first steps, and DFT finished it. No distortion of lower symmetry was looked for, except any that an order of spins or orbitals brings, so the crystal may be unstable against one.", "The hull is built from a list of measured and predicted phases of these elements, in the same method. Most of those were relaxed by a learned potential and then loosely by DFT, which in a few left the potential's cell as it was.", "The states at the Fermi level are averaged over about 0.1 eV.", "The formation energy is relative to fcc Ca, α-Ga and fcc Al.", "Our list of phases has no other structure of this formula, so none was compared."], "values": {"formation_energy_eV_per_atom": -0.406, "energy_above_hull_meV_per_atom": 19, "cohesive_energy_eV_per_atom": 3.05, "band_gap_eV": 0.0, "states_at_fermi_level_per_eV_per_atom": 0.53, "unenhanced_sommerfeld_coefficient_mJ_per_K2_per_mol_of_atoms": 1.24, "density_g_per_cm3": 2.99, "volume_Å3_per_atom": 24.58, "magnetic_order": "none", "dimensions_of_bonding": 3, "is_polar": false, "nearest_neighbours_Å": {"Ga–Al": 2.68, "Ca–Ga": 3.15}, "neighbours": {"Ca": "4 Ga (1 at 3.15, 1 at 3.18 and 2 at 3.26 Å), 5 Ca (1 at 3.35, 2 at 3.42 and 2 at 3.60 Å) and 4 Al (2 at 3.45 and 2 at 3.47 Å)", "Ga": "2 Al at 2.68 Å (62° apart) and 8 Ca (2 at 3.15, 2 at 3.18 and 4 at 3.26 Å)", "Al": "2 Ga at 2.68 Å, 2 Al at 2.77 Å and 8 Ca (4 at 3.45 and 4 at 3.47 Å) [icosahedron]"}, "lowest_mixture_of_other_formulas": [{"formula": "Ca8Ga7", "space_group": "P2_13", "share_of_atoms": 0.399, "formation_energy_eV_per_atom": -0.519, "structure_is_by_analogy": true}, {"formula": "CaAl2", "space_group": "Fd-3m", "share_of_atoms": 0.375, "formation_energy_eV_per_atom": -0.363, "structure_is_from": "the Materials Project"}, {"formula": "Ca28Ga11", "space_group": "Imm2", "share_of_atoms": 0.226, "formation_energy_eV_per_atom": -0.362, "structure_is_from": "the Materials Project"}], "energy_above_that_mixture_meV_per_atom": 19}, "structure": {"cell": {"a": 9.277, "b": 7.647, "c": 5.544}, "sites": [["Ca", "8g", 0.1806, 0.3502, 0.25], ["Ga", "4c", 0, 0.6994, 0.25], ["Al", "4a", 0, 0, 0]], "relaxed_in": "r²SCAN", "before_relaxation": {"source": "a calculated one from the Alexandria database", "space_group": "Cmcm", "cell": {"a": 9.328, "b": 7.633, "c": 5.621}, "sites": [["Ca", "8g", 0.1816, 0.3489, 0.25], ["Ga", "4c", 0, 0.6964, 0.25], ["Al", "4a", 0, 0, 0]]}}, "notes_on_the_results": {"notes": ["The relaxed crystal is itself among the listed phases, one from Alexandria.", "No lower state came from starting with parallel or opposed spins. The first, coarse run had moments, which died in the relaxation."]}, "run_times": {"relaxation_and_ground_state": ["The learned potential PET-MAD, first guess at the structure, which DFT may not use (8 atoms): 19 s on 4 vCPUs (AMD EPYC).", "r²SCAN single point, 8 runs (8 atoms): from 11 s (48 k-points, spin-polarised) to 31 s (180 k-points, spin-polarised, light settings) on 4 vCPUs (AMD EPYC), summing to 2.8 min.", "r²SCAN single point, 2 runs (16 atoms, 90 k-points, spin-polarised, light settings): 12 s each on 16 vCPUs (AMD EPYC).", "r²SCAN relaxation, 2 runs (8 atoms, 4 steps): 12 s (448 k-points) and 17 s (180 k-points, spin-polarised) on 16 vCPUs (AMD EPYC).", "r²SCAN single point with band energies (8 atoms, 240 k-points, bands at 222 k-points): 12 s on 16 vCPUs (AMD EPYC).", "Together these used 30 vCPU-minutes."]}}